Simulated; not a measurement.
{"formula": "Cu2AuF6", "space_group": "C2/c", "property": "Bader charges", "method": {"name": "r²SCAN+U (U = 3 eV on Cu), with Bader's analysis of the density", "program": "our DFT code", "known_error": "In our tests on over 100 crystals, our DFT code's and VASP's mean charges of an element differed by 0.01 e in the median, and by about 0.3 e at most, in perchlorates, where our DFT code's match a calculation with all the electrons."}, "notes": ["Sites are numbered by element in the order of the structure's list, and are given only where an element's atoms differ by 0.05 e or more.", "A Bader charge is not an oxidation state: in a salt it's usually smaller, and in an alloy it also counts how the atoms share the space.", "Our own script averages the atoms' charges, and gives any maximum of the density on a bond between two like atoms of a non-metal or metalloid to those atoms.", "The values leave out spin–orbit coupling.", "The remaining notes are on the crystal's structure and ground state.", "With spin–orbit coupling a gap in r²SCAN+U is usually too narrow, so it needn't be nearer the real one than the gap without.", "r²SCAN+U can choose the wrong magnetic order, or give one to a crystal that really has none.", "Where Cu is beyond divalent, the gap and the moments can be false: r²SCAN with a U gave both to LaCuO₃, whose films are paramagnetic metals (Wang et al., arXiv:2504.07369, 2025)."], "caution": "The crystal's structure or ground state is in some doubt; see the notes after the results.", "values": {"mean_charges_e": {"Cu": 1.39, "Au": 1.24, "F": -0.67}, "charges_of_unlike_sites_e": {"F1": -0.65, "F2": -0.62, "F3": -0.74}, "mean_basin_volumes_Å3": {"Cu": 9.5, "Au": 24.2, "F": 14.6}}, "structure": {"cell": {"a": 7.752, "b": 14.477, "c": 4.748, "beta": 90.43}, "sites": [["Cu", "8f", 0.134, 0.0777, 0.5001], ["Au", "4e", 0, 0.3108, 0.25], ["F", "8f", 0.1033, 0.2055, 0.4971], ["F", "8f", 0.1256, 0.4131, 0.4818], ["F", "8f", 0.1188, 0.0581, 1.0039]], "relaxed_in": "r²SCAN+U (U = 3 eV on Cu)", "starting_structure": "a calculated one from the Alexandria database"}, "ground_state": {"method": "r²SCAN+U", "program": "our DFT code", "energy_above_hull_meV_per_atom": 123, "magnetic_order": "antiferromagnetic"}, "notes_on_the_results": {"notes": ["The basins leave out 2% of the cell, where the density is under 0.001 electrons per bohr³.", "The remaining notes are on the crystal's structure and ground state.", "The crystal's relaxation moved far from the starting structure.", "The ground state's band edges weren't searched for again with spin–orbit coupling, so its gap with that may be too wide.", "The crystal has moments on Au, which has no U, and in our tests on such compounds the gap in r²SCAN+U was typically a third of HSE06's."]}, "run_times": {"this_property": ["Our DFT code, r²SCAN+U single point with Bader charges (36 atoms, 72 k-points, spin-polarised): 70 s on 16 vCPUs (AMD EPYC)."]}}